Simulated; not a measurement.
{"material": "amorphous Ta₀.₆Si₀.₄O₂.₃ on In₂AsP", "family": "amorphous insulators on silicon, germanium and other cubic channels", "design": {"channel": "In2AsP", "host": "Ta", "guest": "Si", "share": 0.4, "nitrogen": 0}, "what": "one cell of amorphous Ta₀.₆Si₀.₄O₂.₃", "formula": "Ta18O69Si12", "method": "Quenched from the melt with the learned potential PET-MAD, which also gave the vibrations, and relaxed with its cell in r²SCAN (our DFT code). The gap with vibrations is from one snapshot, so its difference from the gap at rest is noisy. A gap is at Γ. It passes over one filled level for every 20 anions, and up to as many empty ones that are spread over fewer than ten atoms. The optical permittivity is from r²SCAN in VASP.", "check_against_measurements": {"summary": "This method failed its check, against internal photoemission from one group on 12 channels and photoemission from seven groups on silicon. Between channels, a change in the insulator's conduction edge over the channel's valence edge was 0.68 eV off (root mean square), where 0.5 was allowed and predicting no change gives 0.70. A change of insulator was 0.69 eV off for electrons, against 0.64, and 0.87 for holes, against 0.92. Without silica, both were about twice as far off as predicting no change. Against internal photoemission, the conduction edges of insulators other than silica lay 0.5 eV too low on silicon, on average, and 0.5 eV too high on germanium. Barriers for holes were 0.7 eV too high on average, and Al₂O₃'s and HfO₂'s on silicon 0.9 to 2.3 eV too high. Nine of the alloy channels weren't compared, SiGe among them. The channel's gap, which the barrier for electrons subtracts, is unchecked, as are the density, the permittivity and the bonds.", "properties": {}}, "caveats": ["By our own rule, a cell is partly crystallised if its cations' strongest Bragg peak is over half a perfect crystal's. Glassy ones have 0.15 to 0.4 of it, and some lie between.", "The hybrid's gaps of these glasses can miss those of real films by about 2 eV either way. Silica's is 9.9 eV against a measured 8.9 (Afanas'ev and Stesmans, 2000)."], "quench_ps": 13.8, "partly_crystallised": false, "density_g_cm3": 5.161, "optical_permittivity_zz": 3.125, "gap_ev": {"r2scan": 4.243, "hse06": 5.321, "dielectric_dependent_pbe0": 6.757, "dielectric_dependent_pbe0_with_vibrations": 6.324}, "cations": {"Si": {"anions_around": 4.0, "median_bond_angstrom": 1.622}, "Ta": {"anions_around": 5.222, "median_bond_angstrom": 1.924}}, "largest_force_left_ev_angstrom": 0.035, "structure_from_learned_potential": {"lattice_angstrom": [[11.413, 0.0, 0.0], [0.0, 11.413, 0.0], [0.0, 0.0, 11.413]], "sites_fractional": [["Si", 0.1698, 0.584, 0.5181], ["O", 0.0592, 0.0772, 0.8445], ["O", 0.1568, 0.9433, 0.5343], ["O", 0.6693, 0.7092, 0.5614], ["Si", 0.3772, 0.1883, 0.462], ["Ta", 0.9154, 0.756, 0.7919], ["Ta", 0.5251, 0.7866, 0.5406], ["Ta", 0.8964, 0.0749, 0.8734], ["O", 0.9001, 0.5852, 0.1003], ["O", 0.1766, 0.5104, 0.91], ["O", 0.214, 0.7419, 0.7906], ["Ta", 0.915, 0.4442, 0.4632], ["O", 0.2507, 0.5502, 0.6315], ["O", 0.4776, 0.266, 0.1065], ["O", 0.0541, 0.5085, 0.5267], ["Ta", 0.9225, 0.8403, 0.2951], ["Ta", 0.4003, 0.4887, 0.4256], ["O", 0.4549, 0.1573, 0.3491], ["Si", 0.8152, 0.3592, 0.9139], ["O", 0.1083, 0.3316, 0.7514], ["O", 0.0514, 0.8506, 0.2012], ["O", 0.4725, 0.6021, 0.5062], ["O", 0.9032, 0.1614, 0.725], ["O", 0.3383, 0.2039, 0.8054], ["O", 0.8725, 0.2556, 0.19], ["Si", 0.5193, 0.5743, 0.1684], ["O", 0.3913, 0.3314, 0.4817], ["O", 0.2474, 0.5411, 0.4051], ["Ta", 0.2615, 0.593, 0.7941], ["Si", 0.0683, 0.8335, 0.5384], ["Si", 0.6302, 0.3755, 0.7257], ["O", 0.6074, 0.2037, 0.9253], ["O", 0.4926, 0.5019, 0.0507], ["O", 0.1578, 0.9548, 0.0343], ["Si", 0.1539, 0.0849, 0.5387], ["Si", 0.3706, 0.0935, 0.7197], ["O", 0.8451, 0.2239, 0.94], ["Ta", 0.194, 0.8075, 0.1027], ["O", 0.4722, 0.7072, 0.1812], ["O", 0.0059, 0.7985, 0.6625], ["Ta", 0.156, 0.1103, 0.0937], ["O", 0.2884, 0.8231, 0.2356], ["O", 0.6313, 0.4994, 0.6544], ["O", 0.0207, 0.1302, 0.5276], ["O", 0.6528, 0.1248, 0.1834], ["O", 0.7125, 0.3964, 0.0095], ["Ta", 0.3877, 0.82, 0.8374], ["O", 0.425, 0.1205, 0.5814], ["O", 0.9597, 0.0744, 0.0457], ["O", 0.1462, 0.7216, 0.502], ["O", 0.4091, 0.6377, 0.8374], ["O", 0.8076, 0.4829, 0.3428], ["Ta", 0.0395, 0.5279, 0.0125], ["O", 0.4877, 0.9447, 0.2274], ["O", 0.4264, 0.7858, 0.6636], ["Ta", 0.5982, 0.0378, 0.9137], ["Si", 0.7269, 0.6026, 0.6359], ["O", 0.1319, 0.6567, 0.0864], ["O", 0.3202, 0.803, 0.991], ["O", 0.8907, 0.899, 0.8598], ["O", 0.451, 0.8023, 0.3952], ["O", 0.7796, 0.7784, 0.2298], ["O", 0.8369, 0.552, 0.5677], ["O", 0.8586, 0.9999, 0.2562], ["O", 0.0523, 0.4037, 0.124], ["O", 0.1752, 0.2266, 0.9834], ["Ta", 0.1676, 0.2056, 0.8133], ["O", 0.3304, 0.9653, 0.7768], ["Si", 0.8978, 0.1739, 0.586], ["Si", 0.4304, 0.8211, 0.2556], ["O", 0.9602, 0.8703, 0.4545], ["Ta", 0.8141, 0.6116, 0.2324], ["O", 0.6569, 0.5774, 0.19], ["Ta", 0.4805, 0.1113, 0.1855], ["O", 0.2158, 0.1159, 0.6636], ["O", 0.7588, 0.3739, 0.7856], ["O", 0.5374, 0.8732, 0.8742], ["Ta", 0.5542, 0.3532, 0.9872], ["O", 0.8747, 0.3075, 0.5421], ["O", 0.7493, 0.0234, 0.9948], ["Ta", 0.8158, 0.1051, 0.1414], ["O", 0.4601, 0.4954, 0.2759], ["O", 0.7237, 0.0404, 0.7696], ["O", 0.0848, 0.1903, 0.2205], ["O", 0.0092, 0.367, 0.3458], ["O", 0.2412, 0.1468, 0.4445], ["O", 0.6191, 0.2572, 0.6459], ["O", 0.3026, 0.1041, 0.1612], ["Si", 0.0036, 0.3073, 0.2193], ["O", 0.7781, 0.6711, 0.7532], ["O", 0.5133, 0.0744, 0.7611], ["Ta", 0.6386, 0.0864, 0.6358], ["O", 0.5887, 0.9419, 0.5605], ["O", 0.527, 0.3912, 0.8248], ["O", 0.9415, 0.6734, 0.3289], ["O", 0.7802, 0.1013, 0.546], ["O", 0.9923, 0.6646, 0.8939], ["O", 0.4847, 0.0407, 0.0266], ["O", 0.9304, 0.4384, 0.9217]]}, "structure_after_r2scan": {"lattice_angstrom": [[12.056, -0.469, 0.198], [-0.469, 11.001, 0.02], [0.198, 0.02, 11.418]], "sites_fractional": [["Si", 0.1781, 0.5971, 0.4927], ["O", 0.0669, 0.1462, 0.879], ["O", 0.1354, 0.9582, 0.5697], ["O", 0.6735, 0.7154, 0.5525], ["Si", 0.3694, 0.1795, 0.4706], ["Ta", 0.914, 0.7641, 0.7895], ["Ta", 0.5314, 0.7795, 0.5407], ["Ta", 0.9153, 0.0998, 0.8656], ["O", 0.8786, 0.5703, 0.1042], ["O", 0.1325, 0.549, 0.89], ["O", 0.2268, 0.7333, 0.7553], ["Ta", 0.9177, 0.4688, 0.4393], ["O", 0.2576, 0.5511, 0.5961], ["O", 0.5106, 0.267, 0.1239], ["O", 0.059, 0.5245, 0.5024], ["Ta", 0.9239, 0.8203, 0.3115], ["Ta", 0.3842, 0.4884, 0.4391], ["O", 0.4578, 0.1577, 0.3661], ["Si", 0.8085, 0.3685, 0.8978], ["O", 0.2225, 0.3863, 0.775], ["O", 0.0505, 0.8426, 0.2199], ["O", 0.4812, 0.5941, 0.5101], ["O", 0.9305, 0.1739, 0.7098], ["O", 0.3551, 0.1847, 0.7927], ["O", 0.8774, 0.2276, 0.1801], ["Si", 0.5068, 0.5586, 0.179], ["O", 0.3778, 0.3267, 0.4986], ["O", 0.2559, 0.5584, 0.3817], ["Ta", 0.2468, 0.5702, 0.7725], ["Si", 0.0725, 0.8276, 0.5475], ["Si", 0.633, 0.3712, 0.7173], ["O", 0.6047, 0.1998, 0.9273], ["O", 0.4894, 0.4945, 0.0536], ["O", 0.1633, 0.9747, 0.064], ["Si", 0.1394, 0.1027, 0.5425], ["Si", 0.3984, 0.0707, 0.7219], ["O", 0.8428, 0.2341, 0.9295], ["Ta", 0.1873, 0.8101, 0.1181], ["O", 0.4644, 0.6942, 0.1943], ["O", 0.0181, 0.7608, 0.666], ["Ta", 0.2027, 0.1346, 0.1101], ["O", 0.2875, 0.8071, 0.239], ["O", 0.6416, 0.4971, 0.6427], ["O", 0.0195, 0.1394, 0.5001], ["O", 0.6577, 0.1137, 0.2125], ["O", 0.7136, 0.4085, 0.9954], ["Ta", 0.3699, 0.8007, 0.8382], ["O", 0.399, 0.0979, 0.5828], ["O", 0.909, 0.0402, 0.026], ["O", 0.161, 0.7413, 0.4894], ["O", 0.3779, 0.6166, 0.8433], ["O", 0.7856, 0.4566, 0.3438], ["Ta", 0.014, 0.5465, 0.0037], ["O", 0.481, 0.9378, 0.2382], ["O", 0.4505, 0.7764, 0.6747], ["Ta", 0.5879, 0.0241, 0.9298], ["Si", 0.7336, 0.6109, 0.6217], ["O", 0.1127, 0.6578, 0.098], ["O", 0.2881, 0.8015, 0.9863], ["O", 0.9055, 0.9276, 0.8113], ["O", 0.4403, 0.7944, 0.4083], ["O", 0.7788, 0.7568, 0.259], ["O", 0.84, 0.568, 0.5514], ["O", 0.86, 0.9752, 0.2636], ["O", 0.0312, 0.3986, 0.0864], ["O", 0.2456, 0.2355, 0.9846], ["Ta", 0.2079, 0.228, 0.8154], ["O", 0.3265, 0.9509, 0.771], ["Si", 0.9123, 0.1878, 0.5718], ["Si", 0.4206, 0.8077, 0.2685], ["O", 0.967, 0.8507, 0.4666], ["Ta", 0.7898, 0.5869, 0.2354], ["O", 0.6387, 0.5646, 0.1985], ["Ta", 0.499, 0.1115, 0.2063], ["O", 0.17, 0.1684, 0.6642], ["O", 0.7553, 0.3665, 0.7709], ["O", 0.5097, 0.8629, 0.8906], ["Ta", 0.5628, 0.354, 0.9856], ["O", 0.8959, 0.3258, 0.5318], ["O", 0.7026, 0.9916, 0.0266], ["Ta", 0.8036, 0.0714, 0.15], ["O", 0.447, 0.4766, 0.2888], ["O", 0.7284, 0.05, 0.7837], ["O", 0.0921, 0.2084, 0.1992], ["O", 0.9938, 0.3851, 0.3136], ["O", 0.2383, 0.1404, 0.4456], ["O", 0.6185, 0.2483, 0.6371], ["O", 0.3237, 0.1222, 0.1943], ["Si", 0.9967, 0.3061, 0.1961], ["O", 0.7808, 0.677, 0.7429], ["O", 0.5254, 0.0562, 0.7565], ["Ta", 0.6626, 0.0826, 0.6441], ["O", 0.5999, 0.9452, 0.5583], ["O", 0.5386, 0.3866, 0.8208], ["O", 0.9292, 0.6414, 0.3334], ["O", 0.7955, 0.1074, 0.5484], ["O", 0.969, 0.7054, 0.9212], ["O", 0.4802, 0.0436, 0.0442], ["O", 0.9148, 0.4646, 0.8936]]}, "run_times": ["r²SCAN and HSE06 on the channel's crystal in our DFT code (8 atoms): 118 s on 16 vCPUs (AMD EPYC).", "melt, quench and vibrations of the glass with PET-MAD, 6 runs (99 atoms): 1,942 to 2,043 s each on 4 vCPUs (AMD EPYC).", "r²SCAN relaxation of the glass in our DFT code, 6 runs (99 atoms): 217 to 488 s each on 16 vCPUs (AMD EPYC, Intel Xeon).", "levels of the glass in our DFT code, once with HSE06 and twice with dielectric-dependent PBE0, 6 runs (99 atoms): 219 to 528 s each on 16 vCPUs (AMD EPYC, Intel Xeon).", "melt and quench of the insulator on the channel with PET-MAD, 10 runs (255 atoms): 766 to 1,363 s each on 16 vCPUs (AMD EPYC, Intel Xeon).", "r²SCAN relaxation of the stack in our DFT code, 10 runs (255 atoms): 308 to 618 s each on 16 vCPUs (AMD EPYC, Intel Xeon)."]}